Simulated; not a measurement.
{"material": "HfO2 with Co on 6.25% of the cation sites and compensating vacancies on 3.12% of the O sites, stress-free", "series": ["HfO2 with 2 X on cation sites and 2 anion vacancies, in a cell of 32 formula units, stress-free: the element X changes", "Fluorite oxides with 2 Co on cation sites and 2 anion vacancies, in a cell of 32 formula units, stress-free: the host changes", "HfO2 with n Co on cation sites and n anion vacancies, in a cell of 32 formula units, stress-free: the number n changes"], "method": "Plane-wave PAW DFT in our DFT code, with static nuclei, in a neutral periodic cell of 32 formula units, Hf30Co2O62. Structures were searched with the learned potential PET-MAD, which also proposed the steps, and relaxed on r²SCAN+rVV10's forces at the k-point (¼, ¼, ¼). Values in r²SCAN, PBEsol and LDA are each relaxed again in that functional, on its own lattice, and HSE06's are single points on the r²SCAN+rVV10 structures. Energies, gaps and charges are taken on four k-points that include Γ, after a search for lower electronic states, which also tries spin in the main method, and in the others if the gap is narrow. A gap is between the last filled and the first empty level there, a defect's included. The smooth cutoff is centred at 570 eV, or 510 eV in HSE06. The cell's edges are free and its angles held, but for the monoclinic phase's own. The polar phase's long axis is a, its polar and spacer layers alternate along b, and its polar axis is c. Space groups are those of the pure oxides. Each phase was tested for a plateau by relaxing its atoms further, towards 0.001 eV/Å, and then its cell if they moved, and any fall of over 0.5 meV per formula unit was kept. The cations are in one fixed quasi-random arrangement. The moments of Co start high and parallel, and there is no Hubbard U. The search for lower states seldom changes that order, though opposed moments can lie lower, and by unlike amounts in different structures. Coordinations are Hoppe's effective ones, with their weighted bond lengths. PET-MAD tried each compensating vacancy or guest anion on each site in turn, separately in each stress-free phase. With several such vacancies that reaches only a few of their arrangements, so a phase's lowest one may lie several to tens of meV per formula unit under the one that is given. The search for the tetragonal phase leans against forms in which Hf and Zr lose their eighth bond, and of two searches for a sevenfold phase, one that keeps it whole is preferred to one that half collapses. Two cells' levels are lined up by the mean electrostatic potential at their O atoms. There is no vibrational, surface or interface energy.", "known_errors": ["The checks against measurements give mean differences, for r²SCAN+rVV10 unless another method is named. Our marks were set beforehand. A value's is in brackets, and changes between compositions or stresses have to be within 50% of their size, with 80% going the right way.", "The polar phase's lattice constants, against measured ones of HfO2 with Ce, Y or Zr and of ZrO2: 0.6% off on 16 values (mark 1%). This met our marks.", "The HSE06 gap, against a film of Hf0.5Zr0.5O2: 6% too high on 1 value (mark 10%). This met our marks.", "The tetragonal phase's energy over the monoclinic's at 0 K, against the heats of that change in hot HfO2 and ZrO2: 28% too high on 2 values (mark 30%); the change is 98% off. This missed our marks.", "Whether the dopants with which one lab found a high remanent polarisation (Y, La, Sr, Ba, Nd, Sm and Er) favour polar over monoclinic HfO2, at 6.25%, more than those with a low one (Al, Ga, In, Mg, Co and Ni): 42 of 42 pairs go the right way. This met our marks. The order within either group wasn't tested.", "Which way HfO2's phases move with more Y, Sr, Ba, Mg or Ce, against experiment: 5 of 6 go the right way. This met our marks. The wrong one is Mg's.", "Other dopants weren't checked, nor the effects of vacancies or strain.", "VASP's r²SCAN+rVV10 differs by 6% on 23 energies (of 36 meV per formula unit on average).", "In undoped crystals, on 33 energies (of 47 meV per formula unit on average), the differences from the RPA are 6% for r²SCAN+rVV10, 33% for r²SCAN, 13% for PBEsol, 35% for LDA and 50% for HSE06.", "A doped cell's stress-free phases are searched twice, the second time harder. So a lower form may remain.", "Another quasi-random arrangement of the dopants changed 84 energies between phases by 24% on average, and 28 meV per formula unit at most."], "doubts": ["Some of these results are doubtful; see the notes after them."], "energy_over_the_polar_phase_meV_per_formula_unit": {"monoclinic (P2₁/c)": {"r²SCAN+rVV10": -50.4, "r²SCAN": -66.1, "PBEsol": -65.3, "LDA": -55.9, "HSE06": -74.1, "methods_agree_on_the_sign": "yes"}, "antipolar orthorhombic (Pbca)": {"r²SCAN+rVV10": -16.9, "r²SCAN": -13.0, "PBEsol": -13.7, "LDA": -16.1, "HSE06": -10.3, "methods_agree_on_the_sign": "yes"}, "tetragonal (P4₂/nmc)": {"r²SCAN+rVV10": 16.1, "r²SCAN": 18.8, "PBEsol": 15.0, "LDA": 8.3, "HSE06": 13.2, "methods_agree_on_the_sign": "yes"}, "non-polar orthorhombic (Pbcn)": {"r²SCAN+rVV10": 94.9, "r²SCAN": 52.4, "PBEsol": 85.4, "HSE06": 31.0, "methods_agree_on_the_sign": "yes among these, but there is no value in LDA"}}, "lowest_of_these": {"r²SCAN+rVV10": "monoclinic", "r²SCAN": "monoclinic", "PBEsol": "monoclinic", "LDA": "monoclinic", "HSE06": "monoclinic"}, "r²SCAN+rVV10_over_the_polar_phase_in_two_other_quasi_random_arrangements_searched_once_meV_per_formula_unit": [{"monoclinic": -31.0, "antipolar": -23.3, "tetragonal": 19.7, "Pbcn": 71.0}, {"monoclinic": -38.9, "antipolar": -8.1, "tetragonal": 14.2, "Pbcn": 90.7}], "changes": {"from": "HfO2, stress-free", "the monoclinic (P2₁/c) phase's energy over the polar phase's, in meV per formula unit": {"r²SCAN+rVV10": -6.2, "r²SCAN": -4.4, "PBEsol": -4.5, "LDA": -6.3, "HSE06": -4.8, "methods_agree_on_the_sign": "yes"}, "the antipolar orthorhombic (Pbca) phase's energy over the polar phase's, in meV per formula unit": {"r²SCAN+rVV10": 2.9, "r²SCAN": 3.0, "PBEsol": 3.0, "LDA": 2.5, "HSE06": 3.1, "methods_agree_on_the_sign": "yes"}, "the tetragonal (P4₂/nmc) phase's energy over the polar phase's, in meV per formula unit": {"r²SCAN+rVV10": -65.2, "r²SCAN": -63.9, "PBEsol": -60.3, "LDA": -60.0, "HSE06": -64.0, "methods_agree_on_the_sign": "yes"}, "the non-polar orthorhombic (Pbcn) phase's energy over the polar phase's, in meV per formula unit": {"r²SCAN+rVV10": 29.0, "r²SCAN": 32.0, "PBEsol": 22.8, "HSE06": 35.1, "methods_agree_on_the_sign": "yes among these, but there is no value in LDA"}, "the polar phase's gap, in eV": {"r²SCAN+rVV10": -2.93, "r²SCAN": -2.86, "PBEsol": -3.72, "LDA": -4.1, "HSE06": -1.86, "methods_agree_on_the_sign": "yes"}, "the polar phase's last filled and first empty levels, in eV": {"HSE06": [0.77, -1.09]}}, "phases": {"polar orthorhombic (Pca2₁)": {"search": "PET-MAD relaxed 171 starts, of which 169 kept this phase, and r²SCAN+rVV10 refined 18.", "r²SCAN+rVV10": {"a_b_c_A": [5.214, 5.011, 5.065], "volume_per_cation_site_A3": 33.09, "by_element": {"Co": {"coordination": 5.5, "bond_A": 2.114, "bader_charge_e": 1.36}, "Hf": {"coordination": 6.6, "bond_A": 2.123, "bader_charge_e": 2.72}, "O": {"coordination": 3.4, "bond_A": 2.122, "bader_charge_e": -1.36}}, "mean_anion_shifts_from_fluorite_A": {"tetragonal_along_a": 0.335, "polar_along_c": 0.263, "antipolar_along_c": 0.27}, "moment_muB": 6.0, "rms_shift_from_the_pure_phase_A": 0.11}, "r²SCAN": {"a_b_c_A": [5.231, 5.025, 5.08]}, "PBEsol": {"a_b_c_A": [5.213, 5.011, 5.062]}, "LDA": {"a_b_c_A": [5.164, 4.969, 5.016]}, "gap_eV": {"r²SCAN+rVV10": 2.05, "r²SCAN": 2.12, "PBEsol": 0.66, "LDA": 0.27, "HSE06": 4.28}, "lowest_sites_found": [{"what": "anion vacancy", "bonded_sites": ["Co", "Hf", "Hf"], "nearest_dopant_A": 2.0, "nearest_vacancy_A": 6.9}, {"what": "anion vacancy", "bonded_sites": ["Co", "Hf", "Hf"], "nearest_dopant_A": 2.0, "nearest_vacancy_A": 6.9}]}, "monoclinic (P2₁/c)": {"search": "PET-MAD relaxed 171 starts, of which 171 kept this phase, and r²SCAN+rVV10 refined 13.", "r²SCAN+rVV10": {"a_b_c_A": [5.268, 5.101, 5.159], "angles_deg": [90.0, 90.0, 99.6], "volume_per_cation_site_A3": 34.17, "by_element": {"Co": {"coordination": 5.5, "bond_A": 2.11, "bader_charge_e": 1.36}, "Hf": {"coordination": 6.6, "bond_A": 2.118, "bader_charge_e": 2.72}, "O": {"coordination": 3.4, "bond_A": 2.119, "bader_charge_e": -1.36}}, "moment_muB": 6.0}, "r²SCAN": {"a_b_c_A": [5.293, 5.122, 5.163], "angles_deg": [90.0, 90.0, 99.8]}, "PBEsol": {"a_b_c_A": [5.274, 5.105, 5.154], "angles_deg": [90.0, 90.0, 100.0]}, "LDA": {"a_b_c_A": [5.222, 5.058, 5.115], "angles_deg": [90.0, 90.0, 100.0]}, "gap_eV": {"r²SCAN+rVV10": 2.14, "r²SCAN": 2.2, "PBEsol": 0.86, "LDA": 0.49, "HSE06": 4.44}, "last_filled_and_first_empty_levels'_shifts_from_the_polar_phase_eV": {"HSE06": [0.04, 0.19]}, "lowest_sites_found": [{"what": "anion vacancy", "bonded_sites": ["Co", "Hf", "Hf"], "nearest_dopant_A": 2.1, "nearest_vacancy_A": 7.5}, {"what": "anion vacancy", "bonded_sites": ["Co", "Hf", "Hf"], "nearest_dopant_A": 2.1, "nearest_vacancy_A": 7.5}]}, "antipolar orthorhombic (Pbca)": {"search": "PET-MAD relaxed 171 starts, of which 170 kept this phase, and r²SCAN+rVV10 refined 13.", "r²SCAN+rVV10": {"a_b_c_A": [5.208, 4.98, 5.066], "volume_per_cation_site_A3": 32.85, "by_element": {"Co": {"coordination": 5.7, "bond_A": 2.132, "bader_charge_e": 1.36}, "Hf": {"coordination": 6.7, "bond_A": 2.125, "bader_charge_e": 2.72}, "O": {"coordination": 3.4, "bond_A": 2.125, "bader_charge_e": -1.36}}, "moment_muB": 6.0}, "r²SCAN": {"a_b_c_A": [5.218, 4.996, 5.081]}, "PBEsol": {"a_b_c_A": [5.206, 4.98, 5.063]}, "LDA": {"a_b_c_A": [5.163, 4.936, 5.016]}, "gap_eV": {"r²SCAN+rVV10": 2.02, "r²SCAN": 2.08, "PBEsol": 0.8, "LDA": 0.43, "HSE06": 4.33}, "last_filled_and_first_empty_levels'_shifts_from_the_polar_phase_eV": {"HSE06": [-0.12, -0.07]}, "lowest_sites_found": [{"what": "anion vacancy", "bonded_sites": ["Co", "Hf", "Hf"], "nearest_dopant_A": 2.0, "nearest_vacancy_A": 6.5}, {"what": "anion vacancy", "bonded_sites": ["Co", "Hf", "Hf"], "nearest_dopant_A": 2.0, "nearest_vacancy_A": 6.5}]}, "tetragonal (P4₂/nmc)": {"search": "PET-MAD relaxed 195 starts, of which 186 kept this phase, and r²SCAN+rVV10 refined 14.", "r²SCAN+rVV10": {"a_b_c_A": [5.137, 5.06, 5.054], "volume_per_cation_site_A3": 32.84, "by_element": {"Co": {"coordination": 5.0, "bond_A": 2.061, "bader_charge_e": 1.38}, "Hf": {"coordination": 6.7, "bond_A": 2.132, "bader_charge_e": 2.73}, "O": {"coordination": 3.4, "bond_A": 2.13, "bader_charge_e": -1.37}}, "moment_muB": 6.0, "rms_shift_from_the_pure_phase_A": 0.29, "share_of_Hf_and_Zr_with_eight_bonds_of_those_that_vacancies_allow": 0.53}, "r²SCAN": {"a_b_c_A": [5.159, 5.073, 5.069]}, "PBEsol": {"a_b_c_A": [5.134, 5.059, 5.054]}, "LDA": {"a_b_c_A": [5.077, 5.009, 5.002]}, "gap_eV": {"r²SCAN+rVV10": 2.27, "r²SCAN": 2.3, "PBEsol": 0.85, "LDA": 0.55, "HSE06": 4.85}, "last_filled_and_first_empty_levels'_shifts_from_the_polar_phase_eV": {"HSE06": [0.12, 0.69]}, "lowest_sites_found": [{"what": "anion vacancy", "bonded_sites": ["Co", "Hf", "Hf", "Hf"], "nearest_dopant_A": 2.1, "nearest_vacancy_A": 5.7}, {"what": "anion vacancy", "bonded_sites": ["Co", "Hf", "Hf", "Hf"], "nearest_dopant_A": 2.1, "nearest_vacancy_A": 5.7}]}, "non-polar orthorhombic (Pbcn)": {"search": "PET-MAD relaxed 171 starts, of which 169 kept this phase, and r²SCAN+rVV10 refined 18.", "r²SCAN+rVV10": {"a_b_c_A": [5.693, 4.899, 5.205], "volume_per_cation_site_A3": 36.29, "by_element": {"Co": {"coordination": 4.9, "bond_A": 2.038, "bader_charge_e": 1.36}, "Hf": {"coordination": 5.7, "bond_A": 2.072, "bader_charge_e": 2.73}, "O": {"coordination": 2.9, "bond_A": 2.072, "bader_charge_e": -1.36}}, "moment_muB": 6.0}, "r²SCAN": {"a_b_c_A": [5.733, 4.897, 5.227]}, "PBEsol": {"a_b_c_A": [5.703, 4.898, 5.201]}, "gap_eV": {"r²SCAN+rVV10": 1.88, "r²SCAN": 1.92, "PBEsol": 0.5, "HSE06": 4.05}, "last_filled_and_first_empty_levels'_shifts_from_the_polar_phase_eV": {"HSE06": [0.28, 0.04]}, "lowest_sites_found": [{"what": "anion vacancy", "bonded_sites": ["Co", "Hf", "Hf"], "nearest_dopant_A": 2.0, "nearest_vacancy_A": 6.7}, {"what": "anion vacancy", "bonded_sites": ["Co", "Hf", "Hf"], "nearest_dopant_A": 2.0, "nearest_vacancy_A": 6.7}]}}, "r²SCAN+rVV10_structure_of_the_polar_phase": {"cell_A": [[10.429, 0.0, 0.0], [0.0, 10.022, 0.0], [0.0, 0.0, 10.13]], "fractional_positions": {"Co": "0.0318 0.0231 0.0186; 0.2231 0.5277 0.2605", "Hf": "0.0174 0.0095 0.4951; 0.9885 0.2456 0.2463; 0.9827 0.2401 0.7501; 0.0211 0.5114 0.0073; 0.0206 0.5061 0.4940; 0.9850 0.7436 0.2486; 0.9892 0.7326 0.7342; 0.2330 0.0128 0.2515; 0.2261 0.0040 0.7500; 0.2597 0.2337 0.9829; 0.2657 0.2417 0.5009; 0.2327 0.5062 0.7485; 0.2613 0.7440 0.9985; 0.2664 0.7406 0.4963; 0.5165 0.0099 0.0035; 0.5174 0.0051 0.5019; 0.5010 0.2350 0.2614; 0.4849 0.2386 0.7486; 0.5061 0.5072 0.9990; 0.5133 0.5107 0.4974; 0.4766 0.7386 0.2488; 0.4808 0.7416 0.7491; 0.7436 0.0078 0.2462; 0.7366 0.0098 0.7492; 0.7712 0.2404 0.9982; 0.7701 0.2414 0.5003; 0.7322 0.5069 0.2511; 0.7322 0.5084 0.7534; 0.7477 0.7350 0.0083; 0.7654 0.7408 0.5002", "O": "0.1445 0.1602 0.1306; 0.1194 0.1504 0.3760; 0.1317 0.1427 0.6243; 0.1204 0.1498 0.8709; 0.0768 0.4147 0.1791; 0.1852 0.4112 0.4367; 0.0657 0.4100 0.6792; 0.1859 0.4120 0.9315; 0.1214 0.6630 0.1196; 0.1158 0.6536 0.3776; 0.1338 0.6432 0.6222; 0.1123 0.6424 0.8704; 0.0661 0.9201 0.1975; 0.1887 0.9159 0.4334; 0.0638 0.9070 0.6742; 0.1633 0.9036 0.9246; 0.3874 0.1354 0.1248; 0.3724 0.1057 0.3738; 0.3840 0.1038 0.6245; 0.3661 0.0970 0.8741; 0.4319 0.3399 0.4257; 0.3164 0.3363 0.6833; 0.4289 0.3383 0.9297; 0.3764 0.6066 0.1223; 0.3676 0.6071 0.3741; 0.3820 0.6036 0.6241; 0.3623 0.6073 0.8730; 0.3207 0.8520 0.1712; 0.4335 0.8403 0.4283; 0.3150 0.8380 0.6804; 0.4333 0.8427 0.9288; 0.6409 0.1427 0.1274; 0.6248 0.1398 0.3778; 0.6337 0.1456 0.6256; 0.6146 0.1437 0.8778; 0.5522 0.4078 0.1795; 0.6788 0.4054 0.4255; 0.5665 0.4104 0.6809; 0.6830 0.4140 0.9329; 0.6247 0.6401 0.1281; 0.6161 0.6453 0.3751; 0.6333 0.6436 0.6264; 0.6095 0.6433 0.8769; 0.5705 0.9084 0.1780; 0.6861 0.9085 0.4277; 0.5679 0.9084 0.6789; 0.6913 0.9099 0.9302; 0.8898 0.1113 0.1221; 0.8708 0.1058 0.3726; 0.8837 0.1051 0.6216; 0.8641 0.1108 0.8696; 0.8167 0.3416 0.1801; 0.9322 0.3410 0.4270; 0.8149 0.3414 0.6787; 0.9308 0.3511 0.9249; 0.8750 0.6022 0.1235; 0.8649 0.6053 0.3727; 0.8836 0.6005 0.6231; 0.8658 0.6409 0.8761; 0.8223 0.8419 0.1668; 0.9323 0.8390 0.4319; 0.8201 0.8397 0.6836"}}, "notes_on_the_results": {"doubts": ["The cell that is listed as tetragonal is so only on average. It has distorted with the cell's own period, and only 53% of the Hf and Zr that could have eight bonds keep them. An undistorted tetragonal phase would lie higher.", "In LDA, the Pbcn phase relaxed to a structure nearer to the tetragonal phase. It ended 0.29 Å rms from the pure tetragonal phase, with 0 atoms over 0.7 Å from its sites, and 23% of the way to the antipolar phase."]}, "run_times": ["one phase's search with PET-MAD, and its r²SCAN+rVV10 relaxations in our DFT code, 15 runs (94 atoms): 2,287 to 5,687 s each on 4 vCPUs (AMD EPYC).", "one phase's search with PET-MAD, and its r²SCAN+rVV10 relaxations in our DFT code, 5 runs (94 atoms): 3,113 to 6,498 s each on 8 vCPUs (AMD EPYC).", "tighter r²SCAN+rVV10 relaxations of the phases in our DFT code, 15 runs (94 atoms): 210 to 2,159 s each on 8 vCPUs (AMD EPYC, Intel Xeon).", "r²SCAN+rVV10 single points in our DFT code, with a search for lower electronic states and Bader charges (94 atoms): 1,849 s on 16 vCPUs (AMD EPYC).", "the phases, bands and saddle relaxed again in r²SCAN, in our DFT code, with steps from PET-MAD (94 atoms): 5,807 s on 8 vCPUs (AMD EPYC).", "tighter r²SCAN relaxations of the phases in our DFT code (94 atoms): 2,513 s on 8 vCPUs (Intel Xeon).", "r²SCAN single points in our DFT code, with a search for lower electronic states (94 atoms): 2,535 s on 16 vCPUs (AMD EPYC).", "the phases, bands and saddle relaxed again in PBEsol, in our DFT code, with steps from PET-MAD (94 atoms): 3,191 s on 8 vCPUs (AMD EPYC).", "tighter PBEsol relaxations of the phases in our DFT code (94 atoms): 462 s on 8 vCPUs (AMD EPYC).", "PBEsol single points in our DFT code, with a search for lower electronic states (94 atoms): 765 s on 16 vCPUs (AMD EPYC).", "the phases, bands and saddle relaxed again in LDA, in our DFT code, with steps from PET-MAD (94 atoms): 2,630 s on 8 vCPUs (AMD EPYC).", "tighter LDA relaxations of the phases in our DFT code (94 atoms): 1,465 s on 8 vCPUs (Intel Xeon).", "LDA single points in our DFT code, with a search for lower electronic states (94 atoms): 480 s on 16 vCPUs (AMD EPYC).", "HSE06 single points in our DFT code, with a search for lower electronic states (94 atoms): 302 s on one H200.", "r²SCAN+rVV10 single points in our DFT code, with a search for lower electronic states, 2 runs (94 atoms): 1,274 to 1,366 s each on 8 vCPUs (AMD EPYC)."]}